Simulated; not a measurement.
{"film": "amorphous In–Ga–Zn oxide (In:Ga:Zn = 1:3:2)", "defect": "one added H", "series": "Added H atoms in amorphous In–Ga–Zn oxide (In:Ga:Zn = 1:3:2), from site to site", "method": "Plane-wave PAW DFT in our DFT code, at the one k-point (¼, ¼, ¼) and at the film's own fixed lattice. r²SCAN found the structures, with the middle of a smooth cutoff at 330 eV in the searches and then at 540 eV. HSE06, DD-PBE0 and HISS are single points at those structures, at 510 eV. DD-PBE0 has 1/ε∞ = 0.294 of exact exchange, by the film's calculated ε∞, and HISS is a double range-separated hybrid. An even number of electrons was relaxed without spin, and then tested for a lower magnetic state in r²SCAN, but in the hybrids only at saddles with a narrow gap. \"HSE06, relaxed\" is no single point, but has each structure converged again in HSE06. At each charge DFT relaxed starting structures about the site, and for a full shell that stayed there a learned potential proposed more. The lowest form at the site was taken, which needn't be the lowest in the cell. Where hops were searched, it then settled, step by step, into any lower minimum that it reaches with its electrons kept, either over less than 0.2 eV or, if that minimum is no hop away, by a way no higher than its lowest hop. Values are for the settled form unless they say otherwise. H was searched throughout one sphere, of radius 3.5 Å about an O, so its forms lie at different places. At +1 it's a hydroxyl. At −1 it was searched as H⁻ on metal, and separately as a hydroxyl beside two electrons that metals trap within 4.2 Å of the H, and a level takes the lower of those in each method unless it says otherwise. That second search mostly began by drawing two metals together as the O between them made way. It had no learned potential, hops or settling, so how fast its form arises is unknown, and charge 0 wasn't started from it. A hop moves an O or H by over 1.5 Å to another site, or changes what an H is bonded to. It keeps any trapped electrons at every minimum and saddle on its way, and in r²SCAN has a barrier back of at least 0.15 eV. Its barrier is r²SCAN's highest saddle over the start, with no zero-point energy or correction for images. Where it has several, those within 0.1 eV of that one were tested too, and some lower ones, as where its prefactor is large. Its rate adds the waiting time over any of them that lengthens the wait by a quarter or more in some method. An untested one may still be the slowest. A rate is along that one way, and counts no time in any minimum but the start. A hop's end may fall further. A single hop may be undone, so these aren't the activation energies of diffusion. Climbing-image nudged elastic bands (NEBs) ran towards the likeliest neighbouring minima. A saddle was sought at each hump, and any that converged was relaxed down both sides, until saddles, or NEBs with no hump, joined the two ends, or a few rounds had run. The lowest hops found are given, with each sort of end in turn. Rates are from harmonic transition-state theory with quantum modes and no thermal expansion, times Skodje and Truhlar's tunnelling factor for a parabolic barrier. A prefactor is one saddle's rate divided by exp(−barrier/kT), so it includes the zero-point energy, which the barrier leaves out. Every method's rate has r²SCAN's prefactor, in which any other mode within 15 cm⁻¹ of zero counts as 15. The modes are the whole cell's, at the lower cutoff. Structures and charges are r²SCAN's. In, Ga and Zn count as bonded to O within 2.65, 2.35 and 2.5 Å, and to H within 2.45, 2.2 and 2.25. A bond to O is broken or made if it passes that by 0.15 Å on both sides. Coordinates are in Å from the O, the vacant site, the H or the middle of two H.", "film's_making": "The film is modelled by 8 cubic, periodic and stoichiometric cells of 168 atoms, with no surface and no hydrogen of their own. A learned potential cooled each from a melt, at 10 K/ps from 1,900 to 700 K, at no pressure. r²SCAN relaxed the cells to zero pressure, though a cube keeps a shear stress of about 1 GPa, and aged them: it put a vacancy (neutral, and +2) or a proton at each O, or a hydride beside each metal atom, relaxed, undid that and relaxed again, and kept any form that was over 0.04 eV lower with no O–O or metal–metal bond. A wider search can still find lower ones. A sputtered or ALD film isn't made so, and its structure may differ.", "known_errors": "At 34 sites r²SCAN's search was repeated with twice the effort and another seed. Of their 50 lowest barriers, 37 stayed within 0.05 eV. The rest moved by a median of 24%, and three several-fold, mostly as the defect began in another form. At the full cutoff and with opposite finite differences, 12 hops' r²SCAN prefactors moved by 0.08 of a decade (root mean square; 20%), but the harmonic approximation itself wasn't tested. Converged again in cells eight times as large, in r²SCAN at the lower cutoff, 61 barriers moved by 0.10 eV (root mean square; 12% of their mean), and most where the defect rearranges the film widely. Nine more had saddles whose filled level lay over r²SCAN's conduction edge or within 0.3 eV of it, and at least four of those ionised. Even with their electrons kept at the defect, the nine fell by 25% on average (17% in HSE06 at those structures), and two by over 75%. At the same structures, 31 r²SCAN barriers differed in VASP by 0.05 eV (root mean square; 6%). Against the RPA at the same structures, 36 barriers of defects with H were on average 12% lower in r²SCAN, and 7 to 8% in HSE06 and DD-PBE0, while HISS's scattered by 12%. For 24 of bare vacancies, the root mean square difference was 5% in HSE06 and DD-PBE0, 10% in r²SCAN and 14% in HISS. ", "lab_check": "We found no measurement of single hops in a film, or of H⁻'s, so only H⁺'s long-range diffusion was tested. For H⁺ in crystalline In₂O₃, HSE06's diffusivity at 450 °C was 6 times the measured one, within our bar of 30 times, but its activation energy was 44% (0.21 eV) too high, which misses our bar of 25%. In amorphous InGaZnO₄, HSE06's diffusivity (a geometric mean of eight cells) was off from four measured ones by a factor of 12 (from the logarithms' root mean square), within the bar of 30, being about 12 times too low at 100 °C and 19 times too high at 400. Its activation energy was 54% (0.44 eV) over the slope through those four, which misses the bar of 25%, and the other methods' were 46 to 68% over. The search was widened after the first comparison, in which HSE06 had a factor of 14 and 61%. The four are from one study, by way of a later paper's figure, of films rich in H whose ratio we took to be 1:1:1, and don't lie on one line: deuterium's slope up to 200 °C is 0.89 eV, and H's from 300 °C is 1.29. In crystalline ZnO, where we set no bar as measured slopes disagree, HSE06's diffusivity at 300 °C was about 85 times two measured ones, which traps may lower. Models of films' anneals and transistors' drift that were built on like calculations have missed their tests against measurements.", "cell": {"atoms": "In12 Ga36 Zn24 O96", "side_Å": 12.92, "film's_density_g/cm³": 5.48}, "site": "cell 4, site 157, an O that was chosen at random, apart from its cell's others", "charges": [{"charge": "+1", "start": {"hydrogen_is": "a hydroxyl", "hydrogen": [{"nearest_O_Å": 0.97, "next_O_Å": 2.72, "between_those_O_Å": 2.82, "nearest_O's_metals": "Ga at 1.89 Å (4 O), Zn at 2.10 Å (4 O)", "Bader_charge_e": 0.59}]}, "search": "17 relaxations at neighbouring places, 29 NEBs and 36 saddles", "hops": [{"hop": "the proton moves to another O", "saddles_on_the_way": 2, "H_moves_Å": [2.95], "film's_change": {"furthest_move": "O by 1.26 Å", "move_over_0.5_Å": "3 O and 1 Zn", "bonds_broken": "1 Zn–O", "bonds_made": "1 Ga–O"}, "saddle": {"its_unstable_mode_moves_most": "H", "hydrogen": [{"nearest_O_Å": 1.169, "next_O_Å": 1.27, "between_those_O_Å": 2.35, "nearest_O's_metals": "Zn at 1.91 Å (4 O), Zn at 2.03 Å (5 O), Zn at 2.10 Å (4 O)", "Bader_charge_e": 0.61}], "atoms_within_3.5_Å_of_the_moving_H_xyz": "H 0.00 0.00 0.00; O -0.91 0.55 0.49; O 0.94 -0.85 0.07; Zn 0.41 -0.31 1.88; Zn -2.12 -0.01 -0.87; O 0.46 1.10 -2.22; Ga 1.70 -1.84 -1.21; Zn 1.48 2.49 0.83; O 1.29 1.37 2.40; Zn -1.68 2.27 1.26; Ga -0.62 2.50 -1.73; Ga 2.25 1.02 -1.96; O -0.17 3.15 -0.05; O 2.77 1.52 -0.24; O -1.78 -1.06 -2.50", "imaginary_wavenumber_cm⁻¹": 807}, "end": {"hydrogen_is": "a hydroxyl", "hydrogen": [{"nearest_O_Å": 0.974, "next_O_Å": 1.96, "between_those_O_Å": 2.85, "nearest_O's_metals": "Zn at 1.98 Å (5 O), Zn at 2.02 Å (4 O), Zn at 2.28 Å (5 O)", "Bader_charge_e": 0.58}]}, "end_over_the_start_eV": {"r²SCAN": 0.38, "HSE06": 0.39, "DD-PBE0": 0.4, "HISS": 0.46, "HSE06, relaxed": 0.4}, "barrier_eV": {"r²SCAN": 0.66, "HSE06": 0.64, "DD-PBE0": 0.64, "HISS": 0.65, "HSE06, relaxed": 0.65}, "barrier's_range_across_methods": {"eV": 0.02, "percent_of_their_mean": 3}, "zero-point_change_eV": -0.11, "rates": {"100 °C": {"prefactor_THz": 26.0, "log10_of_the_rate_per_second": {"r²SCAN": 4.5, "HSE06": 4.8, "DD-PBE0": 4.8, "HISS": 4.7, "HSE06, relaxed": 4.6}, "range_in_decades": 0.2, "H's_rate_over_D's": 4.5}, "250 °C": {"prefactor_THz": 7.8, "log10_of_the_rate_per_second": {"r²SCAN": 6.6, "HSE06": 6.7, "DD-PBE0": 6.7, "HISS": 6.7, "HSE06, relaxed": 6.6}, "range_in_decades": 0.2, "H's_rate_over_D's": 3.0}, "400 °C": {"prefactor_THz": 4.2, "log10_of_the_rate_per_second": {"r²SCAN": 7.7, "HSE06": 7.8, "DD-PBE0": 7.8, "HISS": 7.8, "HSE06, relaxed": 7.8}, "range_in_decades": 0.1, "H's_rate_over_D's": 2.4}}}, {"hop": "the proton moves to another O", "saddles_on_the_way": 3, "H_moves_Å": [2.54], "film's_change": {"furthest_move": "Zn by 1.01 Å", "move_over_0.5_Å": "1 Zn, 2 O, 1 Ga and 1 In", "bonds_broken": "1 In–O, 1 Ga–O and 2 Zn–O", "bonds_made": "1 In–O, 1 Ga–O and 2 Zn–O"}, "saddle": {"its_unstable_mode_moves_most": "H", "hydrogen": [{"nearest_O_Å": 1.182, "next_O_Å": 1.28, "between_those_O_Å": 2.45, "nearest_O's_metals": "Ga at 1.89 Å (4 O), Zn at 2.07 Å (4 O), Zn at 2.13 Å (4 O)", "Bader_charge_e": 0.62}], "atoms_within_3.5_Å_of_the_moving_H_xyz": "H 0.00 0.00 0.00; O -1.06 -0.17 -0.50; O 1.18 -0.05 0.49; Ga -0.26 -1.16 -1.89; Zn -1.88 0.60 1.31; Ga 1.46 -1.88 0.72; Ga 2.00 1.53 0.03; O 0.65 2.43 -0.88; O 0.69 -2.42 -0.93; O 0.68 0.12 -2.83; O -0.91 2.21 1.77; Zn -2.75 0.63 -1.38; Ga 0.14 1.85 -2.56; O 0.26 -2.41 2.04; Zn -0.59 3.37 0.27; O -1.99 -0.62 2.78", "imaginary_wavenumber_cm⁻¹": 686}, "end": {"hydrogen_is": "a hydroxyl", "hydrogen": [{"nearest_O_Å": 0.996, "next_O_Å": 1.77, "between_those_O_Å": 2.74, "nearest_O's_metals": "Ga at 1.89 Å (4 O), Ga at 1.93 Å (4 O)", "Bader_charge_e": 0.62}]}, "end_over_the_start_eV": {"r²SCAN": 0.58, "HSE06": 0.54, "DD-PBE0": 0.53, "HISS": 0.55, "HSE06, relaxed": 0.54}, "barrier_eV": {"r²SCAN": 0.78, "HSE06": 0.77, "DD-PBE0": 0.79, "HISS": 0.86, "HSE06, relaxed": 0.77}, "barrier's_range_across_methods": {"eV": 0.09, "percent_of_their_mean": 11}, "zero-point_change_eV": -0.12, "rates": {"100 °C": {"prefactor_THz": 55.0, "log10_of_the_rate_per_second": {"r²SCAN": 3.2, "HSE06": 3.3, "DD-PBE0": 3.1, "HISS": 2.1, "HSE06, relaxed": 3.3}, "range_in_decades": 1.2, "H's_rate_over_D's": 3.7}, "250 °C": {"prefactor_THz": 19.0, "log10_of_the_rate_per_second": {"r²SCAN": 5.8, "HSE06": 5.9, "DD-PBE0": 5.7, "HISS": 5.0, "HSE06, relaxed": 5.8}, "range_in_decades": 0.9, "H's_rate_over_D's": 2.7}, "400 °C": {"prefactor_THz": 11.0, "log10_of_the_rate_per_second": {"r²SCAN": 7.2, "HSE06": 7.3, "DD-PBE0": 7.1, "HISS": 6.6, "HSE06, relaxed": 7.2}, "range_in_decades": 0.7, "H's_rate_over_D's": 2.2}}}, {"hop": "the proton moves to another O", "saddles_on_the_way": 1, "H_moves_Å": [1.86], "film's_change": {"furthest_move": "Zn by 0.87 Å", "move_over_0.5_Å": "2 Zn", "bonds_broken": "2 Zn–O", "bonds_made": "1 Ga–O and 2 Zn–O"}, "saddle": {"its_unstable_mode_moves_most": "H", "hydrogen": [{"nearest_O_Å": 1.129, "next_O_Å": 1.37, "between_those_O_Å": 2.49, "nearest_O's_metals": "Ga at 1.86 Å (4 O), Ga at 1.94 Å (4 O)", "Bader_charge_e": 0.62}], "atoms_within_3.5_Å_of_the_moving_H_xyz": "H 0.00 0.00 0.00; O 0.63 -0.47 0.80; O -0.50 0.75 -1.04; Ga 2.13 -0.45 -0.30; Zn -1.28 2.05 0.14; Ga 0.18 0.43 2.46; O -1.48 1.00 1.86; O 1.39 -1.00 -1.93; Ga 0.22 0.30 -2.63; O 2.95 1.20 -0.30; Zn -0.62 -3.32 0.74", "imaginary_wavenumber_cm⁻¹": 419}, "end": {"hydrogen_is": "a hydroxyl", "hydrogen": [{"nearest_O_Å": 0.972, "next_O_Å": 2.4, "between_those_O_Å": 2.75, "nearest_O's_metals": "Ga at 1.90 Å (4 O), Ga at 1.98 Å (4 O)", "Bader_charge_e": 0.6}]}, "end_over_the_start_eV": {"r²SCAN": 0.42, "HSE06": 0.45, "DD-PBE0": 0.43, "HISS": 0.44, "HSE06, relaxed": 0.46}, "barrier_eV": {"r²SCAN": 0.78, "HSE06": 0.8, "DD-PBE0": 0.8, "HISS": 0.82, "HSE06, relaxed": 0.8}, "barrier's_range_across_methods": {"eV": 0.04, "percent_of_their_mean": 5}, "zero-point_change_eV": -0.06, "rates": {"100 °C": {"prefactor_THz": 9.4, "log10_of_the_rate_per_second": {"r²SCAN": 2.4, "HSE06": 2.2, "DD-PBE0": 2.2, "HISS": 1.9, "HSE06, relaxed": 2.1}, "range_in_decades": 0.5, "H's_rate_over_D's": 2.9}, "250 °C": {"prefactor_THz": 4.3, "log10_of_the_rate_per_second": {"r²SCAN": 5.1, "HSE06": 5.0, "DD-PBE0": 5.0, "HISS": 4.8, "HSE06, relaxed": 4.9}, "range_in_decades": 0.4, "H's_rate_over_D's": 2.2}, "400 °C": {"prefactor_THz": 2.8, "log10_of_the_rate_per_second": {"r²SCAN": 6.6, "HSE06": 6.5, "DD-PBE0": 6.5, "HISS": 6.3, "HSE06, relaxed": 6.4}, "range_in_decades": 0.3, "H's_rate_over_D's": 1.9}}}]}, {"charge": "−1", "start": {"hydrogen_is": "H on metal", "hydrogen": [{"nearest_O_Å": 2.574, "its_metals": "Zn at 1.66 Å (3 O), Zn at 1.67 Å (3 O)", "Bader_charge_e": -0.43}]}, "search": "42 relaxations at neighbouring places, 18 NEBs and 20 saddles", "ionising": "It can give electrons to the conduction band, as it becomes a hydroxyl. In r²SCAN the lowest such way found has its top 1.01 eV over the start. That is only an upper bound, and has no rate, since the band lies well over its true edge at this k-point.", "hops": [{"hop": "H moves among the metals", "saddles_on_the_way": 3, "at_the_highest": "a rearrangement on the way", "H_moves_Å": [2.28], "film's_change": {"furthest_move": "Zn by 1.99 Å", "move_over_0.5_Å": "2 Zn, 7 O and 1 Ga", "bonds_broken": "1 Ga–O and 3 Zn–O", "bonds_made": "1 Ga–O and 4 Zn–O"}, "saddle": {"its_unstable_mode_moves_most": "O", "hydrogen": [{"nearest_O_Å": 2.375, "its_metals": "Zn at 1.65 Å (3 O), Ga at 1.93 Å (4 O)", "Bader_charge_e": -0.46}], "moving_O's_metals": "Ga at 1.79 Å (4 O), Ga at 1.80 Å (4 O)", "atoms_within_3.5_Å_of_the_moving_O_xyz": "O 0.00 0.00 0.00; Ga -0.46 0.78 1.55; Ga 1.34 -0.33 -1.16; H 0.67 -2.11 -0.85; Zn -0.80 -2.58 -0.27; O -2.17 1.35 0.96; Zn -1.83 2.15 -0.82; O 2.24 1.40 -1.31; O 0.60 -0.65 -2.90; O 0.81 2.06 2.07; O -0.47 -0.25 3.10; O -1.65 1.40 -2.60; O 3.05 -1.09 -1.27", "imaginary_wavenumber_cm⁻¹": 102}, "end": {"hydrogen_is": "H on metal", "hydrogen": [{"nearest_O_Å": 2.448, "its_metals": "Zn at 1.64 Å (3 O), Ga at 1.88 Å (4 O)", "Bader_charge_e": -0.45}]}, "end_over_the_start_eV": {"r²SCAN": 0.36, "HSE06": 0.32, "DD-PBE0": 0.29, "HISS": 0.26, "HSE06, relaxed": 0.31}, "barrier_eV": {"r²SCAN": 0.55, "HSE06": 0.5, "DD-PBE0": 0.49, "HISS": 0.52, "HSE06, relaxed": 0.5}, "barrier's_range_across_methods": {"eV": 0.06, "percent_of_their_mean": 12}, "zero-point_change_eV": 0.02, "other_saddles_that_slow_it": [{"over_r²SCAN's_highest_eV": {"r²SCAN": -0.04, "HSE06": -0.04, "DD-PBE0": -0.02, "HISS": 0.03}, "imaginary_wavenumber_cm⁻¹": 89, "zero-point_change_eV": 0.01, "prefactor_THz": {"100 °C": 1.3, "250 °C": 1.3, "400 °C": 1.3}}], "rates": {"100 °C": {"prefactor_THz": 1.1, "log10_of_the_rate_per_second": {"r²SCAN": 4.5, "HSE06": 5.2, "DD-PBE0": 5.3, "HISS": 4.6, "HSE06, relaxed": 5.2}, "range_in_decades": 0.8, "H's_rate_over_D's": 1.0}, "250 °C": {"prefactor_THz": 1.2, "log10_of_the_rate_per_second": {"r²SCAN": 6.7, "HSE06": 7.1, "DD-PBE0": 7.2, "HISS": 6.7, "HSE06, relaxed": 7.1}, "range_in_decades": 0.5, "H's_rate_over_D's": 1.0}, "400 °C": {"prefactor_THz": 1.2, "log10_of_the_rate_per_second": {"r²SCAN": 7.8, "HSE06": 8.2, "DD-PBE0": 8.2, "HISS": 7.8, "HSE06, relaxed": 8.2}, "range_in_decades": 0.4, "H's_rate_over_D's": 1.0}}, "notes": ["Its rates, and H's over D's (in r²SCAN), count the other saddle given too, while the barrier and the prefactor beside them are those of r²SCAN's highest alone. A height over it is from single points at both saddles, as the search left them, with spin tested only at a narrow gap. Relaxed HSE06 takes HSE06's."]}, {"hop": "H moves among the metals", "saddles_on_the_way": 2, "H_moves_Å": [4.03], "film's_change": {"furthest_move": "O by 1.09 Å", "move_over_0.5_Å": "4 O and 1 Zn", "bonds_made": "1 Ga–O and 2 Zn–O"}, "saddle": {"its_unstable_mode_moves_most": "H", "hydrogen": [{"nearest_O_Å": 2.33, "its_metals": "Zn at 1.80 Å (4 O), Ga at 1.99 Å (4 O)", "Bader_charge_e": -0.47}], "atoms_within_3.5_Å_of_the_moving_H_xyz": "H 0.00 0.00 0.00; Zn -0.99 1.12 1.00; Ga 0.92 -1.29 -1.20; O 1.46 0.41 -1.77; O -0.21 -0.34 2.31; O -1.81 0.80 -1.28; Ga -0.17 1.30 -2.03; Ga -0.80 -1.82 1.45; O 0.29 -2.61 0.16; O -2.38 -1.59 0.58; In -2.12 -1.46 -1.47; O -0.36 -1.61 -2.51; O -0.10 3.02 1.23; Ga 1.50 -0.52 2.91; O 2.55 -1.41 1.69", "imaginary_wavenumber_cm⁻¹": 212}, "end": {"hydrogen_is": "H on metal", "hydrogen": [{"nearest_O_Å": 2.311, "its_metals": "Ga at 1.54 Å (3 O)", "Bader_charge_e": -0.38}]}, "end_over_the_start_eV": {"r²SCAN": 0.37, "HSE06": 0.35, "DD-PBE0": 0.38, "HISS": 0.5, "HSE06, relaxed": 0.35}, "barrier_eV": {"r²SCAN": 0.83, "HSE06": 0.8, "DD-PBE0": 0.83, "HISS": 1.02, "HSE06, relaxed": 0.79}, "barrier's_range_across_methods": {"eV": 0.23, "percent_of_their_mean": 27}, "zero-point_change_eV": -0.07, "rates": {"100 °C": {"prefactor_THz": 11.0, "log10_of_the_rate_per_second": {"r²SCAN": 1.8, "HSE06": 2.3, "DD-PBE0": 1.8, "HISS": -0.7, "HSE06, relaxed": 2.4}, "range_in_decades": 3.1, "H's_rate_over_D's": 1.5}, "250 °C": {"prefactor_THz": 6.9, "log10_of_the_rate_per_second": {"r²SCAN": 4.8, "HSE06": 5.2, "DD-PBE0": 4.9, "HISS": 3.1, "HSE06, relaxed": 5.2}, "range_in_decades": 2.2, "H's_rate_over_D's": 1.3}, "400 °C": {"prefactor_THz": 5.5, "log10_of_the_rate_per_second": {"r²SCAN": 6.5, "HSE06": 6.8, "DD-PBE0": 6.5, "HISS": 5.1, "HSE06, relaxed": 6.8}, "range_in_decades": 1.7, "H's_rate_over_D's": 1.2}}}]}], "note_on_the_runs": "A run of rough relaxations has up to four, with the time of all and the steps of the longest.", "run_times": ["rough r²SCAN relaxations of a search, in our DFT code, 17 runs (169 atoms): 109 to 539 s each on 8 vCPUs (AMD EPYC, Intel Xeon).", "rough r²SCAN bands, with their saddles and descents, in our DFT code, 47 runs (169 atoms): 189 to 2,092 s each on 8 vCPUs (AMD EPYC, Intel Xeon).", "r²SCAN saddle search and single point, in our DFT code, 6 runs (169 atoms): 205 to 622 s each on 8 vCPUs (AMD EPYC).", "single points in HSE06, DD-PBE0, HISS, with the search for lower states, in our DFT code, 10 runs (169 atoms): 37 to 74 s each on one H200.", "HSE06 saddle search and single point, in our DFT code, 5 runs (169 atoms): 23 to 30 s each on one H200.", "r²SCAN relaxation and single point, in our DFT code, 5 runs (169 atoms): 217 to 252 s each on 8 vCPUs (AMD EPYC).", "HSE06 relaxation and single point, in our DFT code, 5 runs (169 atoms): 20 to 28 s each on one H200.", "the whole cell's rough r²SCAN force constants, by finite differences, in our DFT code, 7 runs (169 atoms): 166 to 198 s each on one H200.", "the whole cell's rough r²SCAN force constants, by finite differences, in our DFT code (169 atoms): 186 s on one H100.", "single points in r²SCAN, HSE06, DD-PBE0, HISS, with the search for lower states, in our DFT code, 2 runs (169 atoms): 41 to 67 s each on one H100."]}